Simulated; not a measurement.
{"formula": "Sb2Se3", "space_group": "Pnma", "property": "point defect", "of": {"defect": "Br on Se's site", "site": ["Se", "4c", 0.2104, 0.25, 0.306]}, "method": {"name": "r²SCAN+rVV10 supercell at one k-point, searched from several starting structures in PBEsol, corrected for its size, and set against HSE06's band edges, with the energies of the states that are stable or nearly so from a larger supercell of 120 atoms", "program": "VASP 6.6.1, with our DFT code for the band edges and the permittivity, and pydefect 0.10.1 for the correction", "known_error": "Twenty donors' levels were 0.15 eV from measured ones on average, but the seven deeper than 0.1 eV were 0.4 off and the worst 1.4; formation energies were 0.5 eV off for Schottky and Frenkel pairs, nearly all in halides, and a like calculation of neutral oxygen vacancies was 0.8 eV off; those tests had no larger supercell."}, "notes": ["Only the nearest neighbours are listed, so longer bonds may be left out. An element's sites are numbered in the order in which the structure lists them.", "The remaining notes are on the crystal's structure and ground state.", "Without spin–orbit coupling, a narrow gap in r²SCAN+rVV10 of a compound of Sb, Te, Hg or Tl can be too wide as well as too narrow."], "structure": {"cell": {"a": 12.011, "b": 3.989, "c": 11.603}, "sites": [["Sb", "4c", 0.0302, 0.25, 0.1709], ["Sb", "4c", 0.3552, 0.25, 0.9615], ["Se", "4c", 0.0531, 0.25, 0.6287], ["Se", "4c", 0.2104, 0.25, 0.306], ["Se", "4c", 0.3721, 0.25, 0.5542]], "relaxed_in": "r²SCAN+rVV10", "starting_structure": "a measured one from the Crystallography Open Database"}, "values": {"host_band_gap_eV": 1.41, "stable_charges": [1, -1], "transition_levels": [{"charges": "+1/-1", "above_valence_band_eV": 1.16, "below_conduction_band_eV": 0.25}], "formation_energy_with_fermi_level_at_valence_band_top_eV": {"+1": -0.47, "-1": 1.85}, "formation_energy_with_fermi_level_in_mid_gap_eV": 0.24, "growth_for_these_energies": {"favours_the_defect": "most", "chemical_potentials_from_elements_at_0_K_eV": {"Br": -1.08, "Se": -0.48}, "in_equilibrium_with": ["Br₂ gas at 1000 K and 1 bar", "elemental Sb"]}}, "ground_state": {"method": "r²SCAN+rVV10", "program": "our DFT code", "energy_above_hull_meV_per_atom": 0, "magnetic_order": "none"}, "notes_on_the_results": {"notes": ["Charges from +1 to −1 were calculated, in a supercell of 60 atoms whose images lie 11.6 Å apart. There, at one mean-value k-point, away from Γ, VASP relaxed 28 defect structures with PBEsol, and then, with r²SCAN+rVV10, the best at each charge that the defect held. A relaxation stops, often at its first step in the second functional, once it is predicted to gain under 4 meV more in the first or 8 meV in the second, and that gain is counted. One that runs out of steps may have up to 50 meV left. The size correction (after Kumagai and Oba) uses a static permittivity of 13 to 111 by axis. Each of three sites of Se had its own search through the charges. The numbers here are for the site Se2, on which the defect costs least in r²SCAN+rVV10, to within 0.05 eV, at a charge of −1.", "Aligned by the mean electrostatic potential, HSE06's valence-band top lies 0.17 eV below r²SCAN+rVV10's, and its conduction-band bottom 0.15 eV above r²SCAN+rVV10's, whose gap is 1.08 eV with the supercell's settings. These values leave out spin–orbit coupling, which narrows the ground state's gap by 0.08 eV. Unless it is said below, a deep level stays put while those edges move, so its depth changes by that edge's shift.", "With r²SCAN+rVV10, VASP also relaxed the states that are stable or nearly so in a larger supercell, of 120 atoms whose images lie 16.7 Å apart, and corrected them likewise. That changed their energies by 0.00 eV at +1 and −0.02 eV at −1. The results include those changes, while the structures and any other state's energy are the first cell's. Counting from the valence-band top, the first cell alone gave (+1/−1) at 1.17 eV.", "The level (+1/−1) takes more than one electron at once (negative U), and there the charge 0 lies 0.25 eV higher by a hydrogen-like estimate.", "At a charge of +1, it has 3 Sb at 2.91 to 3.06 Å, where Se had 3 Sb at 2.67 to 2.80 Å. At a charge of −1, it has 2 Sb at 2.94 to 3.03 Å and 1 Se at 3.55 Å, where Se had 3 Sb at 2.67 to 2.80 Å and 1 Se at 3.47 Å (of which 1 Sb is now 3.62 Å away), and one Sb atom has moved 1.1 Å away from the defect's site.", "At a charge of −1 the extra electrons spread widely from each of the search's usual starting structures that settled in PBEsol, whose conduction band lies too low. So four distorted starting structures were relaxed again at a k-point where that band lies 0.26 eV higher. The lowest structure that kept those electrons localised was relaxed in r²SCAN+rVV10 at the usual k-point, and kept them there too.", "The levels on the other sites are only for information, and are from r²SCAN+rVV10's energies in the first supercell, counted from HSE06's valence-band top. On Se3 it costs 0.01 eV less in mid-gap, and has (+1/−1) at 1.18 eV. On Se1 it costs 0.21 eV more in mid-gap, and has (+1/0) shallow, under 0.01 eV from the conduction-band bottom by a hydrogen-like model, though that isn't settled. On Se1 the levels aren't settled, since at a charge of −1 the whole cell rearranged. Started from the same rearrangement, the perfect supercell gains nothing that matters in PBEsol, so the rearrangement is the defect's own, and reaches too far for this cell. So a lower state on another site may have been missed.", "Br₂ is taken as no richer than at 1000 K and 1 bar, and all else is at 0 K. With the Fermi level less than 0.47 eV above the valence-band top its energy is below zero, so it would form until it had pushed the Fermi level back."]}, "run_times": {"this_property": ["Our DFT code, r²SCAN single point (20 atoms, 20 k-points): 16 s on 4 vCPUs (AMD EPYC).", "Our DFT code, r²SCAN single point (20 atoms, 84 k-points): 13 s on 16 vCPUs (AMD EPYC).", "Our DFT code, r²SCAN single point with band energies, 3 runs (20 atoms, 20 k-points): from 10 s (bands at 41 k-points) to 18 s (bands at 59 k-points) on 16 vCPUs (AMD EPYC), summing to 44 s.", "Our DFT code, r²SCAN single point with band energies (20 atoms, 32 k-points, bands at 4 k-points): 24 s on 4 vCPUs (AMD EPYC).", "Our DFT code, HSE06 single point with band energies (20 atoms, 32 k-points, bands at 4 k-points): 4.3 min on 32 vCPUs (AMD EPYC).", "Our DFT code, r²SCAN DFPT Γ-point phonons, permittivity and Born charges with their ground state (20 atoms, 40 k-points, 240-point k-mesh for the density and further k-points of its own for the field's response): 8.1 min on 16 vCPUs (AMD EPYC).", "Our DFT code, r²SCAN DFPT Γ-point phonons with their ground state (20 atoms, 162 k-points): 3.9 min on 16 vCPUs (AMD EPYC).", "pydefect, finite-size charge corrections, 30 runs: 2 to 4 s each on 4 vCPUs, summing to 91 s.", "Its runs, timed or not, include those on the perfect crystal, and any on an element, but not those behind its hull of competing phases."]}}